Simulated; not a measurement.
{"formula": "RbVO3", "space_group": "Pbcm", "property": "Seebeck coefficient against doping and temperature", "of": {"carriers": "holes"}, "method": {"name": "Boltzmann equation at a constant relaxation time, on r²SCAN's bands with spin–orbit coupling", "program": "The DFT code and BoltzTraP2 26.3.1", "known_error": "In our only tests with gaps over 1 eV in r²SCAN, on three oxides and TiCoSb, whose gaps reach 2.2 eV, it fell short of all 14 measured coefficients, typically by a third. Our checks add no k-points between the lines that a note describes, so a value can occasionally be off by several times what they show, above all where many bands cross near an edge, as in a supercell."}, "notes": ["Each mass is that of one parabolic band with as many holes and the same conductivity or Seebeck coefficient.", "The values without an axis are for grains of all orientations side by side.", "While one sign of carrier conducts, the coefficient depends on how the relaxation time changes with energy, and not on its length. The second set of values has scattering in proportion to the density of states, which in doped crystals missed measurements by more, nearly always falling short, and sometimes had the wrong sign.", "Doping only moves the Fermi level in the static crystal's bands, which is crude at 10²¹ per cm³. Phonon drag and polarons are left out, and whether the crystal can be so doped or so heated isn't calculated.", "The remaining notes are on the crystal's structure and ground state.", "In a chromate or an alkali metal's vanadate, the gap in r²SCAN can be too wide, as four were by 15 to 23% in our tests."], "caution": "Some of these results are doubtful; see the notes after them.", "values": {"net_doping_per_cm3": [1e+18, 1e+19, 1e+20, 1e+21], "seebeck_coefficient_microvolt_per_K": {"300 K": [791, 592, 395, 202], "600 K": [851, 653, 455, 256], "900 K": [879, 680, 482, 283]}, "seebeck_coefficient_with_scattering_by_density_of_states_microvolt_per_K": {"300 K": [750, 552, 355, 171], "600 K": [835, 636, 438, 244], "900 K": [885, 686, 488, 292]}, "seebeck_coefficient_by_axis_microvolt_per_K": {"a": {"300 K": [798, 599, 401, 206], "600 K": [845, 647, 448, 249], "900 K": [862, 663, 464, 264]}, "b": {"300 K": [754, 556, 359, 171], "600 K": [null, null, null, null], "900 K": [null, null, null, null]}, "c": {"300 K": [776, 578, 380, 191], "600 K": [875, 677, 479, 285], "900 K": [938, 740, 542, 346]}}, "conductivity_over_relaxation_time_1e18_per_ohm_m_s": {"300 K": [0.0047, 0.047, 0.47, 4.5], "600 K": [0.0038, 0.038, 0.38, 3.7], "900 K": [0.0032, 0.032, 0.32, 3.1]}, "conductivity_over_relaxation_time_by_axis_1e18_per_ohm_m_s": {"a": {"300 K": [0.011, 0.11, 1.1, 11], "600 K": [0.009, 0.09, 0.89, 8.7], "900 K": [0.0072, 0.072, 0.71, 6.9]}, "b": {"300 K": [0.0013, 0.013, 0.12, 1.1], "600 K": [null, null, null, null], "900 K": [null, null, null, null]}, "c": {"300 K": [0.0019, 0.019, 0.19, 1.7], "600 K": [0.0016, 0.016, 0.16, 1.5], "900 K": [0.0016, 0.016, 0.16, 1.6]}}, "fermi_level_below_the_valence_band_top_eV": {"300 K": [-0.18, -0.12, -0.06, 0.01], "600 K": [-0.41, -0.29, -0.17, -0.04], "900 K": [-0.65, -0.47, -0.29, -0.11]}, "conductivity_mass_in_electron_masses": {"300 K": [6.0, 6.0, 6.0, 6.3], "600 K": [7.4, 7.4, 7.4, 7.6], "900 K": [8.7, 8.7, 8.8, 9.0]}, "seebeck_mass_in_electron_masses": {"300 K": [10, 10, 10, 9.7], "600 K": [8.0, 8.0, 8.0, 7.7], "900 K": [6.6, 6.6, 6.6, 6.4]}, "highest_power_factor_over_relaxation_time_1e10_W_per_m_K2_s": {"300 K": 18, "600 K": 24, "900 K": 25}, "doping_at_that_power_factor_per_cm3": {"300 K": 1e+21, "600 K": 1e+21, "900 K": 1e+21}, "seebeck_coefficient_at_that_power_factor_microvolt_per_K": {"300 K": 202, "600 K": 256, "900 K": 283}, "gap_of_these_bands_eV": 3.45}, "structure": {"cell": {"a": 5.303, "b": 11.381, "c": 5.702}, "sites": [["Rb", "4d", 0.068, 0.1009, 0.25], ["V", "4d", 0.4666, 0.8346, 0.25], ["O", "4c", 0.4318, 0.25, 0], ["O", "4d", 0.1579, 0.8497, 0.25], ["O", "4d", 0.3975, 0.4633, 0.25]], "relaxed_in": "r²SCAN", "starting_structure": "a measured one from the Crystallography Open Database"}, "ground_state": {"method": "r²SCAN", "program": "dft", "energy_above_hull_meV_per_atom": 0, "magnetic_order": "none"}, "notes_on_the_results": {"notes": ["The holes are so heavy that they may hop rather than move in bands, which the calculation assumes.", "The bands have a gap of 3.45 eV, against a gap of 3.45 eV without spin–orbit coupling.", "Within 0.3 eV of their top, the valence bands have maxima at the zone-boundary point k = (0.5, 0, 0.5) (one valley, shared by 2 bands), at the zone-boundary point k = (0.5, 0.5, 0.5) (one valley, shared by 2 bands, 0.03 eV lower) and at the zone-boundary point k = (0.5, 0, 0) (one valley, 0.14 eV lower). Here k is in the reciprocal axes of the conventional cell. Valleys with a barrier of under 15 meV between them count as one. Where two bands cross, the interpolation can make the crossing look like a valley.", "The sums count the calculated bands' states within 1.2 eV of the band edges, with BoltzTraP2's limit on the Fermi function's argument (fd._FD_XMAX) set to 60. For the second set, our script finds the mean squared velocity at each energy in bins of 0.005 meV, on up to eight randomly shifted k-meshes.", "BoltzTraP2 interpolated the bands from 432 k-points that symmetry leaves distinct, and misses further points near the edges by about 1 meV. The crystal's lattice planes lie up to 11.4 Å apart, so each k-point near a band edge was put on a line of 16 across the zone, at right angles to those planes. As a check, the sums were repeated with lines of half as many, and with a Fourier series that is smoother from one line to the next, each time with other random shifts. That changes the given tables of Seebeck coefficients and conductivities by 5% or less, with a coefficient's size taken as at least 86 μV/K and at most 500. Any that it changes by over 5%, or doesn't give, is null, as is an axis's coefficient wherever its conductivity is. So is any mass or power factor that rests on one, or itself changes by over 10%, or whose best doping isn't settled.", "The highest power factor is sought among the dopings of 10¹⁷ to 10²¹ per cm³ that give the coefficient the carriers' own sign, and leave the Fermi level within 0.5 eV of the gap. At 300, 600 and 900 K it is still rising at one of those limits.", "The remaining notes are on the crystal's structure and ground state.", "Learned potentials relaxed some other structures of this formula and put them higher, and DFT didn't calculate them, so one may still be lower."]}, "run_times": {"this_property": ["r²SCAN+SOC single point with band energies, 2 runs (20 atoms, 24 k-points): 27 s (bands at 33 k-points) and 42 s (bands at 99 k-points) on 16 vCPUs (AMD EPYC).", "r²SCAN+SOC single point with band energies, 2 runs (20 atoms, 24 k-points, bands at 171 k-points): 2.4 to 2.6 min each on 16 vCPUs (Intel Xeon).", "BoltzTraP2, band interpolation and Boltzmann transport, 3 runs (20 atoms, 21 bands): from 37 s (240 irreducible k-points) to 44 s (432 irreducible k-points) on 4 vCPUs (AMD EPYC), summing to 2.0 min.", "BoltzTraP2, band interpolation and search for valleys (20 atoms, 21 bands, 96 irreducible k-points): 2 s on 4 vCPUs (Intel Xeon).", "Together these used 1.8 vCPU-hours."]}}